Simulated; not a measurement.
{"material": "amorphous La₃₇Ti₃₂Zr₃₁ oxide", "family": "amorphous high-κ oxides", "design": {"base": "Zr", "second": "La", "second_percent": 37, "third": "Ti", "third_percent": 32, "fourth": null, "fourth_percent": 0, "nitrogen": 0}, "nominal_atomic_percent": {"La": 13.14, "O": 64.48, "Ti": 11.37, "Zr": 11.01}, "method": "One cell of this glass, which learned potentials quenched from the melt and DFT then relaxed. One cell's values scatter about the glass's. Springs kept the hot anions from pairing. So fast a quench leaves more disorder than a real glass has, and the composition may really crystallise or unmix. VASP then calculated the cells in r²SCAN+rVV10 at one k-point, without spin. A cell counts as relaxed if no force is over 0.15 eV/Å. A learned potential proposes how the ions follow a strain or a field, and directions in which it slides are pinned. That can leave one cell's modulus a fifth too high. The moduli are Voigt's averages, an upper bound. Neighbours are counted within 1.32 times the cation's usual distance to its three nearest anions, and their means are over the cations. The mean bond length averages each kind of bond's median. The formation energy is from the elements' crystals and molecules, whose runs had their own cutoff and k-meshes, with no correction. The electrons' responses are plain r²SCAN's. The spectrum is of independent electrons on a finer mesh, with the empty bands raised by HSE06's shift. Tauc's line is fitted where α is 30,000 to 200,000 per cm, and no gap is given where it ends well below the cells' lowest transitions. The index is at 633 nm, from ε∞ in a finite field, with that spectrum's dispersion.", "check_against_measurements": {"summary": "Against measurements on dense films and bulk glasses of oxides and oxynitrides, this method's mean error, and its root-mean-square error in a change, were: density 1% low and 5% (45 cases); Young's modulus 18% low and 21% (29 cases); index 1% high and 3% (34 cases); dielectric constant κ 3% low and 37% (76 cases); Tauc gap 13% low and 23% (31 cases, and 1 with no value). Over amorphous materials of all sorts, they were 1% high and 2% for 50 bond lengths, and 1% high and 13% for 53 coordination numbers. No formation energy or thermal conductivity was compared.", "properties": {"density": {"bar": "met", "least_change_taken_as_resolved": "12%"}, "Young's modulus": {"bar": "missed, with an error in a change of 21% (23% among films), against a bar of 11% and 64% for predicting no change", "least_change_taken_as_resolved": "26%"}, "refractive index": {"bar": "missed, with an error in a change of 4.1% among films, against a bar of 3.5% and 19% for predicting no change", "least_change_taken_as_resolved": "7%"}, "dielectric constant κ": {"bar": "missed, with an error in a change of 37% (45% among films), against a bar of 15% and 90% for predicting no change", "least_change_taken_as_resolved": "57%"}, "Tauc gap": {"bar": "missed, with an error in a change of 23%, against a bar of 9% and 39% for predicting no change", "least_change_taken_as_resolved": "26%"}, "mean bond length": {"bar": "missed, with an error in a change of 2.7% among films, against a bar of 2% and 22% for predicting no change", "least_change_taken_as_resolved": "4%"}, "mean coordination number": {"bar": "missed, with an error in a change of 13% (15% among films), against a bar of 10% and 69% for predicting no change", "least_change_taken_as_resolved": "17%"}}}, "known_limit": "In the comparison with measurements, five of nine films with much La or Zr had a calculated κ of 1.6 to 1.8 times the measured one, though two of LaLuO₃ had a third too little. So a rise in κ that comes from adding either may not be real.", "atoms_in_the_cell": {"La": 12, "O": 62, "Ti": 11, "Zr": 11}, "density_g_per_cm3": 5.386, "youngs_modulus_gpa": 105.381, "mean_coordination": 6.471, "mean_bond_length_angstrom": 2.238, "formation_energy_ev_per_atom": -3.617, "bulk_modulus_gpa": 101.272, "shear_modulus_gpa": 39.719, "failures": [], "structure_from_the_learned_potential": {"cubic_cell_side_angstrom": 10.881, "positions_angstrom": {"La": [[9.745, 6.994, 7.999], [4.59, 9.213, 4.59], [6.13, 6.505, 6.856], [6.868, 4.794, 10.482], [8.649, 6.135, 2.489], [2.948, 2.343, 10.451], [7.616, 0.253, 2.894], [2.556, 9.181, 10.084], [0.495, 5.141, 0.012], [5.234, 2.589, 7.302], [0.671, 0.589, 1.659], [1.473, 3.915, 7.048]], "O": [[6.173, 10.188, 1.242], [9.797, 9.809, 5.088], [4.84, 0.029, 6.6], [10.305, 7.488, 3.342], [0.126, 4.709, 2.574], [3.173, 2.367, 5.794], [5.59, 6.296, 9.219], [1.621, 8.564, 5.496], [9.575, 0.422, 10.522], [8.899, 9.607, 1.869], [10.448, 4.754, 8.555], [0.698, 0.266, 6.732], [2.995, 7.068, 8.838], [0.433, 9.437, 0.628], [5.833, 2.363, 4.759], [1.867, 6.929, 3.015], [4.658, 7.973, 0.149], [5.061, 0.358, 3.315], [7.706, 7.319, 10.572], [6.275, 0.933, 8.674], [3.581, 9.166, 2.209], [0.418, 2.761, 0.184], [4.103, 7.555, 6.163], [7.176, 1.682, 0.609], [1.668, 5.123, 4.994], [8.574, 4.143, 3.756], [9.67, 6.993, 5.732], [2.739, 0.02, 4.774], [9.543, 1.84, 2.135], [10.102, 7.197, 0.767], [7.409, 7.558, 4.129], [2.569, 9.475, 7.809], [2.243, 4.432, 9.364], [10.321, 9.052, 9.07], [4.832, 3.773, 9.703], [8.523, 1.707, 4.534], [2.998, 5.117, 1.247], [1.846, 7.378, 0.554], [7.346, 9.73, 9.847], [4.085, 4.848, 7.31], [4.087, 3.862, 3.419], [6.354, 5.221, 1.964], [10.249, 2.118, 8.036], [1.668, 2.731, 3.296], [6.975, 9.898, 5.312], [0.116, 1.0, 4.239], [10.462, 3.193, 5.714], [7.84, 8.224, 7.04], [3.115, 1.173, 1.837], [7.939, 5.307, 7.988], [7.772, 2.922, 6.696], [9.03, 4.458, 0.598], [6.352, 4.94, 5.037], [3.129, 1.89, 8.211], [5.608, 8.719, 8.288], [4.441, 0.29, 10.63], [1.111, 6.572, 7.03], [4.524, 6.727, 3.438], [0.954, 9.59, 3.064], [1.475, 0.414, 9.849], [8.117, 3.055, 9.424], [8.736, 0.057, 7.457]], "Ti": [[6.111, 8.066, 9.923], [0.553, 8.044, 1.91], [5.409, 5.16, 3.477], [3.857, 5.291, 9.006], [2.602, 7.733, 7.155], [0.756, 10.205, 4.734], [8.974, 3.703, 8.015], [6.381, 0.403, 10.461], [8.431, 8.482, 5.25], [7.399, 3.209, 4.934], [4.424, 10.655, 1.645]], "Zr": [[9.164, 9.034, 0.04], [6.794, 10.181, 7.416], [0.672, 6.91, 4.894], [9.746, 1.191, 6.111], [2.139, 4.666, 3.089], [10.636, 0.181, 8.832], [10.328, 3.031, 3.67], [3.544, 7.068, 1.63], [3.665, 1.852, 3.929], [2.841, 0.428, 6.855], [9.24, 2.45, 0.218]]}}, "structure_relaxed_by_dft": {"cubic_cell_side_angstrom": 10.89, "positions_angstrom": {"La": [[9.75, 6.993, 7.997], [4.568, 9.222, 4.594], [6.143, 6.514, 6.846], [6.894, 4.805, 10.478], [8.666, 6.129, 2.502], [2.931, 2.349, 10.448], [7.615, 0.285, 2.88], [2.593, 9.198, 10.096], [0.508, 5.161, 0.021], [5.235, 2.595, 7.303], [0.647, 0.578, 1.657], [1.502, 3.93, 7.058]], "O": [[6.18, 10.205, 1.238], [9.802, 9.822, 5.106], [4.838, 0.042, 6.624], [10.311, 7.51, 3.344], [0.127, 4.715, 2.576], [3.176, 2.368, 5.794], [5.6, 6.307, 9.218], [1.625, 8.582, 5.495], [9.605, 0.426, 10.537], [8.914, 9.641, 1.868], [10.45, 4.751, 8.572], [0.694, 0.263, 6.744], [3.025, 7.083, 8.845], [0.438, 9.44, 0.626], [5.834, 2.368, 4.717], [1.86, 6.932, 3.017], [4.687, 7.955, 0.164], [5.062, 0.349, 3.315], [7.735, 7.328, 10.549], [6.285, 0.938, 8.685], [3.593, 9.163, 2.197], [0.428, 2.768, 0.181], [4.11, 7.577, 6.18], [7.198, 1.684, 0.614], [1.65, 5.122, 4.993], [8.593, 4.152, 3.787], [9.683, 7.005, 5.733], [2.734, 0.027, 4.782], [9.554, 1.863, 2.139], [10.116, 7.204, 0.772], [7.395, 7.517, 4.175], [2.56, 9.49, 7.818], [2.249, 4.459, 9.362], [10.32, 9.042, 9.084], [4.84, 3.778, 9.709], [8.539, 1.711, 4.537], [2.971, 5.114, 1.228], [1.857, 7.4, 0.56], [7.357, 9.748, 9.863], [4.1, 4.845, 7.32], [4.083, 3.861, 3.393], [6.353, 5.222, 1.958], [10.238, 2.098, 8.061], [1.668, 2.733, 3.316], [6.963, 9.89, 5.316], [0.119, 1.001, 4.247], [10.461, 3.196, 5.749], [7.85, 8.23, 7.049], [3.108, 1.169, 1.835], [7.942, 5.306, 7.979], [7.768, 2.908, 6.7], [9.038, 4.464, 0.602], [6.335, 4.927, 5.057], [3.112, 1.915, 8.201], [5.617, 8.73, 8.302], [4.445, 0.286, 10.634], [1.121, 6.582, 7.035], [4.494, 6.701, 3.448], [0.959, 9.601, 3.07], [1.485, 0.406, 9.866], [8.131, 3.072, 9.431], [8.74, 0.04, 7.462]], "Ti": [[6.129, 8.068, 9.932], [0.553, 8.06, 1.918], [5.412, 5.151, 3.483], [3.88, 5.291, 9.018], [2.607, 7.75, 7.173], [0.746, 10.211, 4.741], [8.986, 3.705, 8.012], [6.388, 0.408, 10.473], [8.424, 8.489, 5.256], [7.407, 3.206, 4.932], [4.422, 10.67, 1.649]], "Zr": [[9.176, 9.037, 0.04], [6.794, 10.192, 7.427], [0.673, 6.916, 4.9], [9.747, 1.185, 6.125], [2.135, 4.675, 3.089], [10.653, 0.168, 8.834], [10.36, 3.026, 3.695], [3.548, 7.06, 1.625], [3.67, 1.862, 3.92], [2.836, 0.439, 6.854], [9.262, 2.459, 0.213]]}}, "run_times": ["melt and quench on the learned potential PET-MAD-S 1.6 (with VASP's single points, to correct its pressure), 5 runs (96 to 101 atoms): 6,958 to 16,241 s each on 4 vCPUs (AMD EPYC, Intel Xeon).", "r²SCAN+rVV10 relaxation in VASP, 6 runs (96 to 104 atoms): 501 to 1,506 s each on 16 vCPUs (AMD EPYC, Intel Xeon).", "r²SCAN response to a field in VASP, 4 runs (96 to 101 atoms): 1,598 to 4,299 s each on 16 vCPUs (AMD EPYC, Intel Xeon).", "r²SCAN+rVV10 force constants in VASP, 4 runs (96 to 101 atoms): 856 to 1,451 s each on 16 vCPUs (AMD EPYC, Intel Xeon).", "r²SCAN+rVV10 elastic constants in VASP, 6 runs (96 to 104 atoms): 1,301 to 3,668 s each on 16 vCPUs (AMD EPYC, Intel Xeon).", "HSE06 levels in VASP, 4 runs (96 to 101 atoms): 364 to 692 s each on 16 vCPUs (AMD EPYC).", "r²SCAN optical spectrum in VASP, 4 runs (96 to 101 atoms): 803 to 1,311 s each on 16 vCPUs (AMD EPYC, Intel Xeon).", "melt and quench on the learned potential PET-MAD-S 1.6 (104 atoms): 4,754 s on 4 vCPUs (Intel Xeon)."]}